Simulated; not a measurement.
{"formula": "BaEu", "space_group": "P4/nmm", "property": "plasma frequency and Fermi velocity", "method": {"name": "r²SCAN", "program": "The DFT code and BoltzTraP2 26.3.1", "known_error": "In our tests on 28 metals, its plasma frequencies missed the measured ones by 13% in the median and were mostly too high, most of all in the magnets Fe and FeSn, at 1.7 and 2.6 times the measured."}, "notes": ["BoltzTraP2 interpolated the bands from 867 irreducible k-points. The sums over the Fermi surface are at 300 K, without spin–orbit coupling. The plasma frequency is Drude's, unscreened. All electrons are taken to have one mean free path λ, which isn't calculated. Correlations that make electrons heavier are left out.", "These are the figures of the magnetic order that is given, and can change much with that order.", "The remaining notes are on the crystal's structure and ground state.", "r²SCAN puts Eu's filled 4f levels too high, which narrows the gap of a compound of divalent Eu or closes it, and its volume can be 5% too small.", "r²SCAN can choose the wrong magnetic order in a metal."], "caution": "The crystal's structure or ground state is in some doubt; see the notes after the results.", "structure": {"origin_choice": 2, "cell": {"a": 4.224, "c": 12.288}, "sites": [["Ba", "2c", 0.25, 0.25, 0.1479], ["Eu", "2c", 0.25, 0.25, 0.5929]], "relaxed_in": "r²SCAN", "starting_structure": "a calculated one from the Alexandria database"}, "values": {"plasma_frequency_eV": 1.57, "rms_fermi_velocity_1e5_m_per_s": 2.54, "resistivity_times_mean_free_path_1e-16_ohm_m2": 58.1, "lowest_plasma_frequency_eV": 0.54, "highest_plasma_frequency_eV": 1.88, "resistivity_times_mean_free_path_along_best_axis_1e-16_ohm_m2": 40.4, "resistivity_times_mean_free_path_along_worst_axis_1e-16_ohm_m2": 480}, "ground_state": {"method": "r²SCAN", "program": "dft", "energy_above_hull_meV_per_atom": 22, "magnetic_order": "antiferromagnetic"}, "notes_on_the_results": {"notes": ["The plasma frequency is 1.88 eV in the ab plane and 0.54 along c, with a root mean square of 1.57. On their own k-mesh, these sums have 0.80 states per eV and atom at the Fermi level.", "The resistivity times λ is 40.4 × 10⁻¹⁶ Ω m² in the ab plane and 480 along c, with a harmonic mean of 58.1.", "The remaining notes are on the crystal's structure and ground state.", "The crystal's relaxation moved far from the starting structure."]}, "run_times": {"this_property": ["r²SCAN single point with band energies, 10 runs (8 atoms, 484 k-points, spin-polarised): from 21 s (bands at 155 k-points) to 3.5 min (bands at 434 k-points) on 16 vCPUs, summing to 14 min.", "BoltzTraP2, band interpolation and Boltzmann transport, 5 runs (8 atoms, 24 bands): from 6 s (30 irreducible k-points) to 14 s (867 irreducible k-points) on 4 vCPUs, summing to 42 s.", "Together these used 3.8 vCPU-hours."]}}